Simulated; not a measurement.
{"formula": "CuAl2", "space_group": "I4/mcm", "property": "the elastic constants, and the bulk, shear and Young's moduli, in a hybrid", "method": {"name": "small strains in a hybrid, starting from the crystal as relaxed in r²SCAN0", "program": "dft", "run_in": "r²SCAN0", "in_general": "The crystal is strained slightly along each independent direction, in the hybrid that relaxed it and its own magnetic order. Each cell's atoms are relaxed on a coarse k-mesh, and r²SCAN's change of stress on a fine one corrects for that, except in a magnetic or correlated insulator, or where a strain nearly closes r²SCAN's gap. The moduli are Hill's means at 0 K. The DFT code relaxes the crystal and each strained cell's atoms, and gives the stresses. Our own scripts combine them and fit the constants.", "caveats": ["Those differ slightly, which adds to the error of any difference between the runs, and can by itself fail a check."]}, "caution": "Some of these results are doubtful; see the notes after them.", "structure": {"cell": {"a": 6.038, "c": 4.732}, "sites": [["Cu", "4a", 0, 0, 0.25], ["Al", "8h", 0.1595, 0.6595, 0]], "relaxed_in": "r²SCAN0", "starting_structure": "a measured one from the Crystallography Open Database"}, "values": {"bulk_modulus_in_GPa": 115, "shear_modulus_in_GPa": null, "Young's_modulus_in_GPa": null}, "notes_on_the_results": {"notes": ["There are no reliable elastic constants in r²SCAN0. The stiffness against some strain depends too strongly on the k-mesh. With 343 k-points on the coarse mesh in place of 216, the bulk and shear moduli are 113 and 40.8 GPa, and single strains' stiffnesses move by up to 2318%.", "A linear fit to the stresses all the same gives, in GPa, C₁₁ = 212, C₁₂ = 65.3, C₁₃ = 71.6, C₃₃ = 194, C₄₄ = 1.0, C₆₆ = 59.3 (atoms relaxed under strains of about 2%, x along a and y in the plane of a and b). Hill's mean of those gives a bulk modulus of 115 GPa and a shear modulus of 21.0 GPa. These numbers may be far off, and don't count as results.", "Of them, the bulk modulus does hold on both meshes."], "on_the_method": {"caveats": ["There are no reliable elastic constants in r²SCAN0. The stiffness against some strain depends too strongly on the k-mesh. With 343 k-points on the coarse mesh in place of 216, the bulk and shear moduli are 113 and 40.8 GPa, and single strains' stiffnesses move by up to 2318%."]}}, "run_times": {"this_calculation": ["r²SCAN relaxation in a fixed cell for the elastic constants, 5 runs (6 atoms, 14×14×14 k-mesh): from 15 s (3 steps) to 1.7 min (4 steps) on 16 vCPUs, summing to 3.0 min.", "r²SCAN0 relaxation in a fixed cell for the elastic constants, 4 runs (6 atoms, 6×6×6 k-mesh): from 51 s (2 steps) to 4.9 min (4 steps) on 16 vCPUs, summing to 9.3 min.", "r²SCAN single point for the elastic constants, 8 runs (6 atoms): from 5 s (6×6×6 k-mesh) to 8 s (7×7×7 k-mesh) on 4 vCPUs, summing to 50 s.", "r²SCAN single point for the elastic constants, 4 runs (6 atoms, 14×14×14 k-mesh): 4 to 10 s each on 16 vCPUs (AMD EPYC), summing to 29 s.", "r²SCAN0 single point for the elastic constants, 4 runs (6 atoms, 7×7×7 k-mesh): 41 s to 1.8 min each on 16 vCPUs, summing to 4.1 min.", "Together these used 4.6 vCPU-hours."]}}